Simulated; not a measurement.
{"formula": "AgC3O2N4H3", "space_group": "P-1", "property": "electric field gradients and quadrupole couplings", "method": {"name": "r²SCAN+rVV10", "program": "dft", "known_error": "In our tests on 74 crystals, 83 quadrupole couplings of various elements lay typically 10% from the measured ones, and within 25% four times in five, though small ones can be far off."}, "notes": ["The gradients are for atoms at rest. Vzz is the tensor's principal value of largest size. A coupling is the size of eQVzz/h, for the isotope's tabulated quadrupole moment Q (Stone, IAEA, INDC(NDS)-0833, 2021). A site's number counts its element's sites in the structure's order.", "Our tests had no ²H, and no ¹⁴N in a molecule. Where water or a CH₃, NH₃ or NH₄ group turns, a measured coupling is an average, and can be far smaller.", "The remaining notes are on the crystal's structure and ground state.", "r²SCAN+rVV10 puts Cu's and Ag's filled d levels too high, so such a compound's gap is typically 0.6 to 1.1 eV too narrow, and can close."], "caution": "Some of these results are doubtful; see the notes after them.", "values": {"sites": {"Ag": {"Vzz_1e21_V_per_m2": 11.1, "asymmetry": 0.55}, "C1": {"Vzz_1e21_V_per_m2": -2.9, "asymmetry": 0.38}, "C2": {"Vzz_1e21_V_per_m2": 3.52, "asymmetry": 0.17}, "C3": {"Vzz_1e21_V_per_m2": 3.92, "asymmetry": 0.31}, "O1": {"Vzz_1e21_V_per_m2": -11.2, "asymmetry": 0.7, "isotope": "17O", "quadrupole_coupling_size_MHz": 6.91, "highest_NQR_line_MHz": 1.92}, "O2": {"Vzz_1e21_V_per_m2": -10.9, "asymmetry": 0.84, "isotope": "17O", "quadrupole_coupling_size_MHz": 6.74, "highest_NQR_line_MHz": 1.83}, "N1": {"Vzz_1e21_V_per_m2": -8.59, "asymmetry": 0.47, "Vzz_axis": "at 39° to its shortest bond (to C)", "isotope": "14N", "quadrupole_coupling_size_MHz": 4.25, "highest_NQR_line_MHz": 3.69}, "N2": {"Vzz_1e21_V_per_m2": -8.15, "asymmetry": 0.6, "Vzz_axis": "at 54° to its shortest bond (to N)", "isotope": "14N", "quadrupole_coupling_size_MHz": 4.03, "highest_NQR_line_MHz": 3.62}, "N3": {"Vzz_1e21_V_per_m2": -8.98, "asymmetry": 0.62, "Vzz_axis": "at 46° to its shortest bond (to N)", "isotope": "14N", "quadrupole_coupling_size_MHz": 4.44, "highest_NQR_line_MHz": 4.02}, "N4": {"Vzz_1e21_V_per_m2": -4.93, "asymmetry": 0.73, "Vzz_axis": "at 88° to its shortest bond (to C)", "isotope": "14N", "quadrupole_coupling_size_MHz": 2.44, "highest_NQR_line_MHz": 2.28}, "H1": {"Vzz_1e21_V_per_m2": 2.64, "asymmetry": 0.08, "isotope": "2H", "quadrupole_coupling_size_MHz": 0.183, "highest_NQR_line_MHz": 0.141}, "H2": {"Vzz_1e21_V_per_m2": 2.6, "asymmetry": 0.07, "isotope": "2H", "quadrupole_coupling_size_MHz": 0.18, "highest_NQR_line_MHz": 0.138}, "H3": {"Vzz_1e21_V_per_m2": 2.75, "asymmetry": 0.07, "isotope": "2H", "quadrupole_coupling_size_MHz": 0.19, "highest_NQR_line_MHz": 0.146}}}, "structure": {"cell": {"a": 4.994, "b": 7.522, "c": 8.178, "alpha": 110.29, "beta": 100.75, "gamma": 105.26}, "sites": [["Ag", "2i", 0.1118, 0.3371, 0.4572], ["C", "2i", 0.2789, 0.7467, 0.2771], ["C", "2i", 0.3337, 0.6672, 0.8555], ["C", "2i", 0.4525, 0.2267, 0.9501], ["O", "2i", 0.1105, 0.7125, 0.8286], ["O", "2i", 0.4091, 0.5454, 0.7408], ["N", "2i", 0.1611, 0.8622, 0.3782], ["N", "2i", 0.2213, 1.031, 0.3455], ["N", "2i", 0.3675, 1.0204, 0.2302], ["N", "2i", 0.408, 0.8433, 0.1869], ["H", "2i", 0.2782, 0.5991, 0.2662], ["H", "2i", 0.284, 0.0951, 0.9428], ["H", "2i", 0.351, 0.3264, 0.9171]], "relaxed_in": "r²SCAN+rVV10", "starting_structure": "a measured one from the Crystallography Open Database"}, "ground_state": {"method": "r²SCAN+rVV10", "program": "dft", "energy_above_hull_meV_per_atom": 324, "magnetic_order": "none"}, "notes_on_the_results": {"notes": ["By Löwdin's projections, N1's p orbital along the axis of Vzz holds 1.54 electrons, and the two across it 1.12 each on average; N2's p orbital along the axis of Vzz holds 1.47 electrons, and the two across it 1.08 each on average; N3's p orbital along the axis of Vzz holds 1.47 electrons, and the two across it 1.05 each on average. These counts move charge from anions to cations, so they compare only between sites with like neighbours, and to about 0.03 electron. In our tests such counts followed large changes of a gradient, but not always those of about 10%.", "Where the asymmetry is near 1, Vzz's sign and axis say little."]}, "run_times": {"this_property": ["r²SCAN+rVV10 single point with electric field gradients (26 atoms, 200 k-points): 16 s on 16 vCPUs (AMD EPYC).", "r²SCAN+rVV10 single point (26 atoms, 200 k-points): 23 s on 16 vCPUs (AMD EPYC).", "Together these used 10 vCPU-minutes."]}}